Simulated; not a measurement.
{"formula": "Y6NiRu5", "space_group": "Immm", "property": "relaxed structure and formation energy", "method": {"name": "r²SCAN", "program": "dft", "known_error": "On magnetic metals in our tests, it missed measured formation enthalpies by 0.08 eV per atom and volumes by 2% on average. Its competing phases and elements may have used any of our builds. Put on one zero, their energies agreed within 0.13 meV per atom in nine of ten, but about one magnetic run in fifty ended in another state."}, "notes": ["A learned potential took the relaxation's first steps, and DFT finished it. No distortion of lower symmetry was looked for, except any that an order of spins or orbitals brings, so the crystal may be unstable against one.", "The hull is built from a list of measured and predicted phases of these elements, in the same method. Most of those were relaxed by a learned potential and then loosely by DFT, which in a few left the potential's cell as it was.", "In our tests the cohesive energies of 22 transition metals missed by 0.4 eV per atom on average, and a compound carries its elements' errors in proportion.", "The states at the Fermi level are averaged over about 0.1 eV.", "A label such as Y1 counts that element's sites, in the structure's order.", "The formation energy is relative to hcp Y (ferromagnetic in r²SCAN, unlike the real metal; the moments lower that metal by about 40 meV per Y atom), ferromagnetic fcc Ni and hcp Ru.", "Our list of phases has no other structure of this formula, so none was compared."], "caution": "Some of these results are doubtful; see the notes after them.", "structure": {"cell": {"a": 4.797, "b": 6.778, "c": 14.363}, "sites": [["Y", "4g", 0, 0.2517, 0], ["Y", "8l", 0, 0.2489, 0.3326], ["Ni", "2b", 0, 0.5, 0.5], ["Ru", "2c", 0.5, 0.5, 0], ["Ru", "4i", 0, 0, 0.1661], ["Ru", "4j", 0.5, 0, 0.3344]], "relaxed_in": "r²SCAN", "before_relaxation": {"source": "a guess, made by putting other elements into a known structure and scaling its cell", "space_group": "Immm", "cell": {"a": 4.791, "b": 6.775, "c": 14.355}, "sites": [["Y", "4g", 0, 0.2529, 0], ["Y", "8l", 0, 0.2483, 0.3318], ["Ni", "2b", 0, 0.5, 0.5], ["Ru", "2c", 0.5, 0.5, 0], ["Ru", "4i", 0, 0, 0.1642], ["Ru", "4j", 0.5, 0, 0.3336]]}}, "values": {"formation_energy_eV_per_atom": -0.316, "energy_above_hull_meV_per_atom": 22, "cohesive_energy_eV_per_atom": 5.39, "band_gap_eV": 0.0, "states_at_fermi_level_per_eV_per_atom": 0.53, "unenhanced_sommerfeld_coefficient_mJ_per_K2_per_mol_of_atoms": 1.26, "density_g_per_cm3": 7.8, "volume_Å3_per_atom": 19.46, "magnetic_order": "antiferromagnetic", "kind_of_order_is_decided_in_this_method": false, "net_moment_μB_per_formula_unit": 0.0, "dimensions_of_bonding": 3, "is_polar": false, "nearest_neighbours_Å": {"Y–Ru": 2.91, "Y–Ni": 2.94}, "neighbours": {"Y1": "6 Ru (2 at 2.91 and 4 at 2.93 Å), 2 Ni at 2.94 Å and 6 Y (1 at 3.37, 4 at 3.40 and 1 at 3.41 Å)", "Y2": "7 Ru (3 at 2.93 and 4 at 2.94 Å), 1 Ni at 2.95 Å and 6 Y (3 at 3.37 and 3 at 3.40 Å)", "Ni": "8 Y (4 at 2.94 and 4 at 2.95 Å) and 6 Ru (4 at 3.38 and 2 at 3.39 Å)", "Ru1": "8 Y (4 at 2.93 and 4 at 2.94 Å), 4 Ru at 3.38 Å and 2 Ni at 3.39 Å", "Ru2": "8 Y (4 at 2.93 and 4 at 2.94 Å), 2 Ni at 3.38 Å and 4 Ru (2 at 3.39 and 2 at 3.41 Å)", "Ru3": "8 Y (2 at 2.91, 4 at 2.93 and 2 at 2.94 Å) and 6 Ru (2 at 3.38, 2 at 3.39 and 2 at 3.41 Å)"}, "lowest_mixture_of_other_formulas": [{"formula": "Y3Ru2", "space_group": "I4/mmm", "share_of_atoms": 0.595, "formation_energy_eV_per_atom": -0.331, "structure_is_by_analogy": true}, {"formula": "Y2NiRu3", "space_group": "R-3m", "share_of_atoms": 0.357, "formation_energy_eV_per_atom": -0.343, "structure_is_from": "the Materials Project"}, {"formula": "YNi", "space_group": "Pnma", "share_of_atoms": 0.048, "formation_energy_eV_per_atom": -0.374, "structure_is_from": "the Materials Project"}], "energy_above_that_mixture_meV_per_atom": 22}, "notes_on_the_results": {"notes": ["The magnetic order is undecided, since the lowest states are too close to rank with confidence. Only some starts reach its moments, and DFT often gives such a metal moments that the real one lacks, so this one's may not be real."]}, "run_times": {"relaxation_and_ground_state": ["The learned potential PET-OMat, first guess at the structure, which DFT may not use (12 atoms): 6 s on 4 vCPUs (AMD EPYC).", "r²SCAN single point, 7 runs (12 atoms): from 11 s (144 k-points, light settings) to 67 s (144 k-points, spin-polarised, light settings) on 4 vCPUs (Intel Xeon), summing to 3.7 min.", "r²SCAN single point, 8 runs: from 17 s (12 atoms, 432 k-points) to 2.6 min (24 atoms, 120 k-points, spin-polarised, light settings) on 16 vCPUs (Intel Xeon), summing to 8.0 min.", "r²SCAN relaxation (12 atoms, 160 k-points, 4 steps): 16 s on 16 vCPUs (Intel Xeon).", "r²SCAN single point with band energies (24 atoms, 216 k-points, bands at 118 k-points, spin-polarised): 2.5 min on 16 vCPUs (Intel Xeon).", "Together these used 3.1 vCPU-hours."]}}